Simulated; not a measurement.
{"formula": "Fe2B", "space_group": "I4/mcm", "property": "dilute substitutional solute", "of": {"solute": "Te"}, "method": {"name": "r²SCAN supercell, relaxed in a fixed cell and corrected for its strain", "program": "dft", "known_error": "In pure non-magnetic metals, plain r²SCAN missed 22 measured heats of solution by 0.13 eV on average and up to 0.5, 32 changes of volume by 0.6 Å³ and up to 3.8, with transition metals' the worst, and 18 bindings with a vacancy by 0.07 eV and up to 0.2, and all three heats at saturation were 0.3 to 0.7 eV too high; no compound was checked; no magnet was checked in this functional."}, "notes": ["One atom of Te took the place of one of Fe or B in a ferromagnetic supercell of 96 atoms that repeats every 10.2 Å, and the atoms were relaxed in the fixed cell. Each of two unlike sites was calculated.", "No site between the atoms was calculated. Each relaxation kept its starting symmetry, so a lower form with less would have been missed. Zero-point motion and the entropy of vibrations are left out.", "The remaining notes are on the crystal's structure and ground state.", "r²SCAN can give a metal moments that are too large, or that the real one lacks, and can choose the wrong order."], "caution": "Some of these results are doubtful; see the notes after them.", "structure": {"cell": {"a": 5.09, "c": 4.238}, "sites": [["Fe", "8h", 0.1675, 0.6675, 0], ["B", "4a", 0, 0, 0.25]], "relaxed_in": "r²SCAN", "starting_structure": "a measured one from the Crystallography Open Database"}, "values": {"replaces": "Fe", "heat_of_solution_from_its_element_eV": 4.5, "chemical_potential_of_the_replaced_atom_for_that_heat_from_its_element_eV": -0.19, "heat_of_solution_at_saturation_eV": 4.58, "change_of_volume_Å3_per_solute_atom": 8.2}, "ground_state": {"method": "r²SCAN", "program": "dft", "energy_above_hull_meV_per_atom": 0, "magnetic_order": "ferromagnetic"}, "notes_on_the_results": {"notes": ["Its heat of solution on Fe is 4.50 eV, counted from trigonal Te (space group P3_121). That is for the growth of the host that favours the solute most, with a chemical potential, counted from the element at 0 K, of −0.19 eV for Fe, in equilibrium with solid Fe₃B₂ from OQMD. It would be 5.27 eV on B, in the growth that favours each. At saturation the heat on Fe is 4.58 eV, with chemical potentials, counted from the elements at 0 K, of −0.08 eV for Te and −0.19 eV for Fe, in equilibrium with solid Fe₃B₂ from OQMD and solid FeTe from the Materials Project. The higher that is, the less dissolves.", "Relaxing moves the nearest atoms: 4 B by 0.27 Å outwards on average; 3 Fe by 0.04 Å outwards on average. By the cell's stress and the host's bulk modulus, each atom of Te would swell the crystal by 8.2 Å³, or 89% of a mean atom's volume. For the fixed cell's strain, 0.04 eV has been taken off its energy there. For so large a misfit, larger cells changed the heats by up to 0.2 eV in our tests. The Te has next to no moment. It changes the crystal's net moment by −5.14 μB.", "The remaining notes are on the crystal's structure and ground state.", "Learned potentials relaxed some other structures of this formula and put them higher, and DFT didn't calculate them, so one may still be lower."]}, "run_times": {"this_property": ["Choice of a supercell: 2 s on 16 vCPUs (Intel Xeon).", "r²SCAN single point, 5 runs (spin-polarised): from 48 s (6 atoms, 3,200 k-points) to 22 min (96 atoms, 200 k-points) on 16 vCPUs, summing to 32 min.", "r²SCAN relaxation in a fixed cell, 4 runs (96 atoms, 16 k-points, spin-polarised): from 91 s (4 steps) to 3.6 min (6 steps) on 16 vCPUs (AMD EPYC), summing to 9.7 min.", "Together these used 11 vCPU-hours.", "Its runs, timed or not, include those on the perfect crystal, but not any shared ones behind its elements' energies and its competing phases."]}}